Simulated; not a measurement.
{"formula": "Ba2Au2AsP", "space_group": "P-6m2", "property": "relaxed structure and formation energy", "method": {"name": "r²SCAN+rVV10", "program": "dft"}, "notes": ["A learned potential took the relaxation's first steps, and DFT finished it. No distortion of lower symmetry was looked for, except any that an order of spins or orbitals brings, so the crystal may be unstable against one.", "The values with spin–orbit coupling rest on a further run, with no atom moved. All the others leave it out.", "The hull is built from a list of measured and predicted phases of these elements, in the same method. Most of those were relaxed by a learned potential and then loosely by DFT, which in a few left the potential's cell as it was.", "In our tests the cohesive energies of 22 transition metals missed by 0.4 eV per atom on average, and a compound carries its elements' errors in proportion.", "A label such as Au1 counts that element's sites, in the structure's order.", "The formation energy is relative to bcc Ba, fcc Au, grey As and black P (measured enthalpies usually start from red P or else from white P, which lies higher).", "Our list of phases has no other structure of this formula, so none was compared."], "caution": "Some of these results are doubtful; see the notes after them.", "structure": {"cell": {"a": 4.488, "c": 9.024}, "sites": [["Ba", "2g", 0, 0, 0.2458], ["Au", "1c", "1/3", "2/3", 0], ["Au", "1f", "2/3", "1/3", 0.5], ["As", "1d", "1/3", "2/3", 0.5], ["P", "1e", "2/3", "1/3", 0]], "relaxed_in": "r²SCAN+rVV10", "before_relaxation": {"source": "a calculated one from the Open Quantum Materials Database", "space_group": "P-6m2", "cell": {"a": 4.545, "c": 9.2}, "sites": [["Ba", "2g", 0, 0, 0.2461], ["Au", "1c", "1/3", "2/3", 0], ["Au", "1f", "2/3", "1/3", 0.5], ["As", "1d", "1/3", "2/3", 0.5], ["P", "1e", "2/3", "1/3", 0]]}}, "values": {"formation_energy_eV_per_atom": -1.053, "energy_above_hull_meV_per_atom": 6, "cohesive_energy_eV_per_atom": 4.17, "band_gap_eV": 0.0, "states_at_fermi_level_per_eV_per_atom": 0.06, "unenhanced_sommerfeld_coefficient_mJ_per_K2_per_mol_of_atoms": 0.14, "density_g_per_cm3": 8.17, "volume_Å3_per_atom": 26.23, "magnetic_order": "none", "formation_energy_with_spin_orbit_eV_per_atom": -1.057, "band_gap_with_spin_orbit_eV": 0.0, "states_at_fermi_level_with_spin_orbit_per_eV_per_atom": 0.06, "dimensions_of_bonding": 3, "is_polar": false, "nearest_neighbours_Å": {"Au–As": 2.59, "Au–P": 2.59, "Ba–Au": 3.41}, "neighbours": {"Ba": "6 Au (3 at 3.41 and 3 at 3.46 Å), 3 P at 3.41 Å and 3 As at 3.46 Å [BaP₃As₃ octahedron, angles 81 to 98°]", "Au1": "3 P at 2.59 Å and 6 Ba at 3.41 Å [AuP₃ trigonal plane]", "Au2": "3 As at 2.59 Å and 6 Ba at 3.46 Å [AuAs₃ trigonal plane]", "As": "3 Au at 2.59 Å and 6 Ba at 3.46 Å", "P": "3 Au at 2.59 Å and 6 Ba at 3.41 Å"}, "lowest_mixture_of_other_formulas": [{"formula": "BaAuAs", "space_group": "P6_3/mmc", "share_of_atoms": 0.5, "formation_energy_eV_per_atom": -1.08, "structure_is_from": "the Materials Project"}, {"formula": "BaAuP", "space_group": "P6_3/mmc", "share_of_atoms": 0.5, "formation_energy_eV_per_atom": -1.039, "structure_is_from": "the Materials Project"}], "energy_above_that_mixture_meV_per_atom": 6}, "notes_on_the_results": {"notes": ["The states at the Fermi level are averaged over about 0.1 eV. Its bands overlap so little that this average may be what gives it most of them, so they and the Sommerfeld coefficient are only rough.", "Through its 3 As and 3 P, Ba shares faces with 2 Ba, edges with 6 Ba and 6 Au, and corners with 12 Ba (Ba–P/As–Ba 135 to 136°) and 6 Au. Through its 3 P, Au1 shares edges with 6 Ba, and corners with 6 Ba and 6 Au (Au–P–Au 120°). Through its 3 As, Au2 shares edges with 6 Ba, and corners with 6 Ba and 6 Au (Au–As–Au 120°).", "No moments survive from a start with parallel spins.", "It has no gap, as the valence and conduction bands overlap, by at least 0.18 eV.", "With spin–orbit coupling it has no gap, as the valence and conduction bands overlap by at least 0.18 eV. Without it there is none, as they overlap by at least 0.18 eV. The two overlaps come from different k-points, so a change in them needn't all be the coupling's.", "Its bands, in r²SCAN+rVV10, touch or overlap only slightly, and that functional can close a real gap."], "on_the_method": {"known_error": "On compounds with a large volume per atom in our tests, it missed measured formation enthalpies by 0.06 eV per atom and volumes by 1.7% on average. Its competing phases and elements may have used any of our builds. Put on one zero, their energies agreed within 0.13 meV per atom in nine of ten, but about one magnetic run in fifty ended in another state."}}, "run_times": {"relaxation_and_ground_state": ["The learned potential PET-MAD, first guess at the structure, which DFT may not use (6 atoms): 16 s on 4 vCPUs (Intel Xeon).", "r²SCAN+rVV10 single point, 5 runs (6 atoms): from 6 s (108 k-points, light settings) to 9 s (400 k-points) on 4 vCPUs (AMD EPYC), summing to 39 s.", "r²SCAN+rVV10 relaxation (6 atoms, 196 k-points, 5 steps): 13 s on 4 vCPUs (AMD EPYC).", "r²SCAN+rVV10 single point with band energies, 3 runs (6 atoms, 196 k-points): from 10 s (bands at 18 k-points) to 18 s (bands at 76 k-points) on 4 vCPUs (AMD EPYC), summing to 41 s.", "r²SCAN+rVV10 single point with band energies (6 atoms, 196 k-points, bands at 413 k-points): 14 s on 16 vCPUs (AMD EPYC).", "r²SCAN+rVV10 single point with density of states (6 atoms, 196 k-points, 1,568-point k-mesh for the density of states): 25 s on 4 vCPUs (AMD EPYC).", "r²SCAN+rVV10+SOC single point with density of states (6 atoms, 196 k-points, 1,568-point k-mesh for the density of states): 50 s on 16 vCPUs (AMD EPYC).", "r²SCAN+rVV10+SOC single point with band energies (6 atoms, 196 k-points, bands at 11 k-points): 11 s on 16 vCPUs (AMD EPYC).", "Together these used 29 vCPU-minutes."]}}